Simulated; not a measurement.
{"formula": "LiAg3Pt2O6", "space_group": "C2/m", "property": "spin–orbit splittings at the band edges", "method": {"name": "r²SCAN with spin–orbit coupling", "program": "dft", "known_error": "In our tests on 11 semiconductors with no atom heavier than tellurium, r²SCAN's split-off energies were typically 5% under the measured ones (in Carrier and Wei, arXiv:cond-mat/0403409), while its gaps are usually too narrow, and its spin splittings have had only one test against measurement (Sakano et al., arXiv:1205.3005)."}, "notes": ["The bands, and so the gap, were made self-consistent with spin–orbit coupling, with no atom moved.", "The crystal has an inversion, which with time reversal keeps every level twofold, so no band's spins are split.", "Coordinates of k are in the reciprocal axes of the conventional cell.", "The remaining notes are on the crystal's structure and ground state.", "r²SCAN puts Cu's and Ag's filled d levels too high, so such a compound's gap is typically 0.8 to 1.5 eV too narrow, and can close."], "structure": {"cell": {"a": 5.292, "b": 9.168, "c": 6.472, "beta": 105.98}, "sites": [["Li", "2a", 0, 0, 0], ["Ag", "2d", 0, 0.5, 0.5], ["Ag", "4h", 0, 0.1719, 0.5], ["Pt", "4g", 0, 0.3333, 0], ["O", "4i", 0.3971, 0, 0.1638], ["O", "8j", 0.1157, 0.1707, 0.8362]], "relaxed_in": "r²SCAN", "starting_structure": "a calculated one, made by putting other elements into a structure from the Materials Project or the Crystallography Open Database and relaxing it with the learned potential PET-OMat"}, "values": {"r²SCAN_gap_without_the_coupling_eV": 1.18, "r²SCAN_gap_with_the_coupling_eV": 1.23, "valence_top_at": "near k = (0.1, 0, −0.43)", "conduction_bottom_at": "near k = (0.34, 0.99, −0.39)", "valence_spin_splitting_meV": 0, "valence_spin_splitting_coefficient_α_eV_Å": 0, "conduction_spin_splitting_meV": 0, "conduction_spin_splitting_coefficient_α_eV_Å": 0}, "ground_state": {"method": "r²SCAN", "program": "dft", "energy_above_hull_meV_per_atom": 0, "magnetic_order": "none"}, "notes_on_the_results": {"notes": ["Without the coupling, neither edge is a threefold level that lies clear of the other bands, so no split-off energy is given."]}, "run_times": {"this_property": ["r²SCAN+SOC single point with band energies (12 atoms, 80 k-points, with a search for the band edges over many further k-points): 19 s on 16 vCPUs (Intel Xeon)."]}}